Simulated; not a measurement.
{"formula": "C8H8Cu2N8", "space_group": "P2_1/c", "property": "point defect", "of": {"defect": "P on N's site", "site": ["N", "4e", 0.3176, 0.0388, 0.6004]}, "method": {"name": "r²SCAN+rVV10 supercell at one k-point, searched from several starting structures in PBEsol, corrected for its size, and set against HSE06's band edges", "program": "VASP 6.6.1, with our DFT code for the band edges and the permittivity, and pydefect 0.10.1 for the correction"}, "notes": ["Charges from +2 to −2 were calculated, in a supercell of 104 atoms whose images lie 8.4 Å apart. There, at one mean-value k-point, away from Γ, VASP relaxed 18 defect structures with PBEsol, and then, with r²SCAN+rVV10, the best at each charge that the defect held. A relaxation stops, often at its first step in the second functional, once it is predicted to gain under 4 meV more in the first or 8 meV in the second, and that gain is counted. One that runs out of steps may have up to 50 meV left. The size correction (after Kumagai and Oba) uses a static permittivity of 3.6 to 3.9 by axis. Of three sites it is on the one that is lowest at a charge of 0, by 1.72 and 2.10 eV in PBEsol. Its other charges were started only there, and on another site its levels may differ. Of the four sites that N has, only three were calculated.", "An electron that might trap itself beside it wasn't sought. Only the nearest neighbours are listed, so longer bonds may be left out.", "The remaining notes are on the crystal's structure and ground state.", "The gap in r²SCAN+rVV10 is typically 20 to 30% too narrow, by our tests."], "caution": "Some of these results are doubtful; see the notes after them.", "structure": {"cell": {"a": 5.961, "b": 12.711, "c": 8.429, "beta": 118.93}, "sites": [["Cu", "4e", 0.038, 0.1526, 0.4962], ["C", "4e", 0.0302, 0.0286, 0.0878], ["C", "4e", 0.0597, 0.2461, 0.3364], ["C", "4e", 0.4382, 0.5622, 0.8049], ["C", "4e", 0.479, 0.1013, 0.2545], ["N", "4e", 0.0555, 0.2013, 0.7207], ["N", "4e", 0.2914, 0.5657, 0.1319], ["N", "4e", 0.304, 0.0234, 0.2118], ["N", "4e", 0.3176, 0.0388, 0.6004], ["H", "4e", 0.0227, 0.6115, 0.4368], ["H", "4e", 0.0694, 0.0083, 0.8468], ["H", "4e", 0.3504, 0.637, 0.8017], ["H", "4e", 0.4294, 0.1803, 0.202]], "relaxed_in": "r²SCAN+rVV10", "starting_structure": "a measured one from the Crystallography Open Database"}, "values": {"stable_charges": null, "transition_levels": null, "formation_energy_with_fermi_level_at_valence_band_top_eV": null, "formation_energy_with_fermi_level_in_mid_gap_eV": null}, "ground_state": {"method": "r²SCAN+rVV10", "program": "our DFT code", "energy_above_hull_meV_per_atom": 247, "magnetic_order": "none"}, "notes_on_the_results": {"notes": ["The band edges are HSE06's, by our DFT code, 4.1 eV apart. Aligned by the mean electrostatic potential, HSE06's valence-band top lies 0.82 eV below r²SCAN+rVV10's, and its conduction-band bottom 0.51 eV above r²SCAN+rVV10's, whose gap is 2.76 eV with the supercell's settings. Unless it is said below, a deep level stays put while those edges move, so its depth changes by that edge's shift.", "The defect's levels aren't settled, since at a charge of +2 a run didn't finish or didn't settle.", "The study goes on without counting those runs of the defect, so none of the numbers below is settled. That leaves no calculated state at a charge of +2, though one there may be stable. It may lie far lower, so any formation energy below may be far too high, and any charge beyond those that were calculated is a guess. As the Fermi level rises through the gap, the defect's charge goes from 0 to −1. (0/−1) lies 3.80 eV above the valence-band top and 0.29 eV below the conduction-band bottom.", "At a charge of 0, it has 1 N at 1.66 Å and 1 C at 1.68 Å, where N had 1 C at 1.31 Å and 1 N at 1.38 Å. At a charge of −1, with one unpaired electron and 30% of the atoms' spin on one C, it has 1 N at 1.71 Å and 1 C at 1.73 Å, where N had 1 C at 1.31 Å and 1 N at 1.38 Å, and lies 0.5 Å off the site.", "Formation energy, not settled: 1.43 eV with the Fermi level in mid-gap (1.43 eV at the valence-band top and 1.14 eV at the conduction-band bottom), with chemical potentials, counted from the elements at 0 K, of −1.48 eV for P and −0.13 eV for N, in equilibrium with elemental C, solid C₃H₆N₆ and solid P₃N₉H₁₂ from the Materials Project. By these energies the crystal can't form from H₂ and N₂ at 1000 K and 1 bar (−0.71 eV for H and −1.03 eV for N), so, of the growths that its competing phases allow, the one that needs the least of those gases is taken, whether or not it is the best. These energies put the crystal 247 meV per atom above its competing phases of other formulas, so it is taken as level with them, which narrows the chemical potentials' range or fixes them.", "At a charge of −1 the defect can capture a hole from the valence-band top, which frees 3.80 eV. Its luminescence isn't settled, since its levels aren't, so these numbers are only for information. The atoms then move, by 4.9 amu^½ Å in mass-weighted distance, and give 0.55 eV to phonons, so the emission peaks at 3.25 eV. Of that relaxation, 0.10 eV is the correction for the cell's size, mostly for the ions' polarisation beyond it. The motion and its forces are only those within the cell. By the forces that set off that motion, the phonons' mean energy is 75 meV, and so the Huang–Rhys factor is 7.3. That makes the band 0.48 eV wide at half its height in the cold, and 0.51 eV at 300 K. The two states' parabolas cross 4.8 eV up, which is the classical barrier to capture without light. Any error in HSE06's gap passes into these energies.", "At a charge of +2 at least one starting structure didn't settle, or rearranged the whole cell, and is left out. (0/−1) lies inside r²SCAN+rVV10's own conduction band, and is in the gap only if it really stays put while that edge moves to HSE06's."], "on_the_method": {"known_error": "This sort of defect wasn't checked systematically, but donors' levels deeper than 0.1 eV were 0.4 eV from measured ones on average, and anion vacancies' 0.6 eV; formation energies were 0.5 eV off for Schottky and Frenkel pairs, nearly all in halides, and a like calculation of neutral oxygen vacancies was 0.8 eV off."}}, "run_times": {"this_property": ["Our DFT code, r²SCAN single point, 2 runs (52 atoms): 8 s (24 k-points) and 11 s (90 k-points) on 16 vCPUs (AMD EPYC).", "Our DFT code, r²SCAN single point with band energies, 3 runs (52 atoms): from 10 s (24 k-points, bands at 22 k-points) to 23 s (24 k-points, bands at 60 k-points) on 16 vCPUs (AMD EPYC), summing to 43 s.", "Our DFT code, HSE06 single point with band energies (52 atoms, 24 k-points, bands at 4 k-points): 3.0 min on 32 vCPUs (AMD EPYC).", "Our DFT code, r²SCAN DFPT Γ-point phonons, permittivity and Born charges with their ground state (52 atoms, 40 k-points, further k-points of its own for the field's response): 3.8 min on 16 vCPUs (AMD EPYC).", "pydefect, finite-size charge corrections, 16 runs: 2 to 3 s each on 4 vCPUs (AMD EPYC), summing to 33 s.", "Its runs, timed or not, include those on the perfect crystal, and any on an element, but not those behind its hull of competing phases."]}}